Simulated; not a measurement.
{"material": "amorphous As₁₉Se₄₇Te₃₄", "nominal_atomic_percent": {"As": 19.0, "Se": 47.0, "Te": 34.0}, "how_its_cells_were_made": "A learned potential (a NEP) cooled 6 melts of about 100 atoms (starting temperature 1200 K) at 0.7 K/ps, under 0.3 GPa, and another, PET-MAD, annealed them. VASP, in r²SCAN+rVV10 without spin, then relaxed each glass's atoms and volume at 0 K. The melts were cooled under a load, which was chosen to bring six trial glasses near their measured densities. So fast a quench leaves more disorder than a real glass has, and the composition may really crystallise or unmix.", "cell": "Number 2 of 6. One cell's values scatter about the glass's.", "atoms_in_the_cell": {"As": 20, "Se": 48, "Te": 35}, "structure": {"method": "A learned potential's quench, last relaxed in r²SCAN+rVV10 by our DFT code.", "cubic_cell_side_angstrom": 14.828, "positions_angstrom": {"As": [[11.84, 10.21, 8.22], [9.45, 9.31, 14.15], [6.15, 0.8, 9.18], [0.77, 13.01, 4.73], [8.13, 11.84, 8.19], [14.67, 0.18, 1.66], [2.56, 1.42, 4.05], [12.18, 3.33, 8.7], [4.34, 9.29, 4.9], [6.23, 7.64, 10.42], [11.09, 13.29, 9.67], [6.38, 10.99, 11.44], [6.61, 4.09, 10.83], [5.64, 13.59, 6.58], [6.94, 7.96, 1.81], [9.58, 12.44, 1.96], [4.22, 5.28, 4.06], [13.9, 5.46, 0.02], [1.56, 4.62, 11.61], [4.53, 12.42, 3.34]], "Se": [[8.7, 12.93, 10.21], [2.19, 14.74, 2.17], [7.78, 14.03, 1.46], [6.0, 11.06, 9.01], [9.41, 5.88, 7.99], [13.19, 6.74, 2.21], [5.12, 3.61, 2.52], [3.76, 3.84, 5.92], [10.7, 1.56, 7.96], [6.1, 10.86, 4.38], [10.41, 4.57, 9.74], [0.09, 13.18, 0.15], [10.97, 13.31, 5.94], [0.85, 9.09, 4.09], [9.24, 8.95, 11.75], [8.14, 6.88, 11.73], [12.95, 8.23, 9.02], [7.4, 0.32, 7.13], [7.15, 9.52, 0.01], [4.15, 14.73, 8.1], [3.18, 4.36, 13.51], [1.6, 0.12, 5.87], [11.43, 14.27, 11.83], [12.23, 10.92, 3.73], [1.29, 9.94, 1.94], [1.57, 7.09, 11.52], [4.84, 5.75, 10.95], [14.29, 4.08, 12.43], [11.95, 6.61, 13.9], [2.43, 12.3, 9.77], [9.17, 7.88, 2.64], [4.85, 9.14, 11.77], [13.64, 13.88, 3.61], [5.81, 3.13, 8.76], [5.45, 13.14, 12.18], [2.37, 2.57, 14.81], [11.93, 3.91, 2.78], [3.22, 10.65, 6.61], [11.89, 11.14, 10.42], [6.47, 6.05, 4.77], [12.72, 3.39, 0.57], [5.26, 14.48, 4.33], [3.53, 7.26, 0.29], [9.68, 11.64, 13.76], [11.35, 13.89, 1.13], [13.07, 8.61, 13.34], [7.04, 5.82, 0.56], [2.44, 1.57, 10.62]], "Te": [[3.14, 13.44, 13.33], [12.66, 9.79, 1.3], [13.26, 1.26, 11.53], [9.0, 5.03, 1.93], [2.17, 10.79, 13.42], [8.24, 1.18, 11.95], [5.85, 2.41, 12.69], [10.11, 2.89, 13.08], [3.02, 6.01, 7.17], [9.03, 13.7, 4.29], [9.28, 9.35, 8.29], [0.87, 14.18, 10.97], [12.38, 12.06, 14.43], [0.56, 4.87, 8.28], [14.45, 12.19, 6.97], [0.66, 10.99, 11.03], [5.59, 12.89, 0.96], [0.3, 6.57, 3.87], [14.79, 8.05, 7.3], [1.09, 7.82, 13.88], [2.4, 9.02, 8.38], [3.76, 9.57, 1.33], [7.29, 2.94, 3.54], [13.97, 14.37, 8.73], [8.85, 2.42, 0.68], [10.59, 1.68, 3.2], [12.11, 0.8, 5.89], [9.74, 4.5, 5.91], [12.49, 4.54, 6.34], [0.36, 2.86, 3.73], [5.77, 7.74, 6.52], [9.04, 8.75, 5.42], [1.66, 2.35, 8.34], [1.69, 4.36, 1.82], [11.76, 8.79, 5.02]]}}, "density": {"method": "The volume that VASP's r²SCAN+rVV10 gave after the learned potential's quench.", "known_error": "It was about 4% under the measured density in 32 chalcogenide glasses and films.", "g_per_cm3": 4.97}, "thermal_conductivity": {"method": "Calculated by the harmonic theory of Allen and Feldman, in r²SCAN+rVV10 without spin, by our plane-wave PAW DFT code. That relaxed the cell's atoms again at its volume, to 0.003 eV/Å, and found its force constants by perturbation theory, at 300 eV and Γ. They were interpolated to 4×4×4 wavevectors, with the long-ranged forces of the Born charges. A mode's diffusivity sums its couplings to the others by the heat flux, and we gave that sum's delta function a Gaussian's standard deviation of 0.3 meV, which is four spacings of the lower half of the modes. The modes have Bose–Einstein statistics, and the structure is frozen at every temperature. Anharmonicity, the long free paths of sound waves, any electrons' heat and a film's interfaces are left out.", "known_error": "It usually reads low, and it failed its check on changes. For about 35 chalcogenide glasses and films at room temperature, it gave a median of about 0.75 of the measured value, and 0.6 to 1.15 for eight in ten. Most bulk selenides read about 0.7, as did Ge₂Sb₂Te₅, the best-measured film, while one laboratory's films and two Te-rich glasses mostly read high. It followed the changes among bulk Ge–Ga–Se glasses, but among like tellurides it did worse than assuming none. Other temperatures are unchecked, and many such glasses soften or crystallise below 600 K.", "cautions": ["Some of these results are doubtful; see the notes after them."], "at_300_k_w_per_m_k": 0.141, "along_x_y_and_z_at_300_k_w_per_m_k": [0.139, 0.153, 0.131], "by_temperature_w_per_m_k": {"100 K": 0.132, "150 K": 0.137, "200 K": 0.139, "250 K": 0.14, "300 K": 0.141, "400 K": 0.142, "500 K": 0.142, "600 K": 0.142}, "notes_on_the_results": {"cautions": ["In this cell, some interpolated modes away from Γ are imaginary, and are left out."]}}, "dielectric_response": {"method": "Perturbation theory in r²SCAN+rVV10 by our DFT code, on one shifted k-point, with the ions' part from the harmonic modes at Γ. One soft mode can dominate that part in a cell.", "known_error": "These weren't checked against measurements, and defect levels in a quenched cell's gap can inflate them. In 99 chalcogenide cells the electronic constant was a median 6% above that of a method in VASP, and the static one 9%. In this cell, the program warned that the k-points may be too few for this response.", "electronic_dielectric_constant": 12.7, "static_dielectric_constant": 28.2, "mean_born_charges_e": {"As": 1.97, "Se": -1.21, "Te": 0.53}}, "run_times": ["r²SCAN+rVV10 relaxation, perturbation theory with a field and Allen–Feldman sums in our DFT code (103 atoms): 3,331 s on 16 vCPUs (AMD EPYC)."]}